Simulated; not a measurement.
{"formula": "BiZn2VO6", "space_group": "P-1", "property": "point defect", "of": {"defect": "Cr on Zn's site", "site": ["Zn", "2i", 0.2792, 0.3876, 0.6719]}, "method": {"name": "HSE06 supercell at one k-point, with the atoms held where r²SCAN left them after a search in PBEsol, and corrected for its size", "program": "VASP 6.6.1, with our DFT code for the band gap and the permittivities, and pydefect 0.10.1 for the correction", "known_error": "Twelve levels of V to Ni in five semiconductors, none an oxide or halide, lay 0.2 eV too near the valence band on average and up to 0.75."}, "notes": ["Where Cr has a partly filled d or f shell, its levels are less sure, since its structures and spins come from semilocal functionals, and a hybrid too can misplace such a shell.", "Only the nearest neighbours are listed, so longer bonds may be left out."], "caution": "Some of these results are doubtful; see the notes after them.", "values": {"host_band_gap_eV": 4.05, "stable_charges": [3, 2, 1, 0, -1], "transition_levels": [{"charges": "+3/+2", "above_valence_band_eV": 0.71, "below_conduction_band_eV": 3.34}, {"charges": "+2/+1", "above_valence_band_eV": 1.94, "below_conduction_band_eV": 2.11}, {"charges": "+1/0", "above_valence_band_eV": 2.93, "below_conduction_band_eV": 1.12}, {"charges": "0/-1", "above_valence_band_eV": 3.24, "below_conduction_band_eV": 0.81}]}, "structure": {"cell": {"a": 5.725, "b": 6.863, "c": 6.897, "alpha": 80.32, "beta": 79.11, "gamma": 80.56}, "sites": [["Bi", "2i", 0.2157, 0.2963, 0.2147], ["Zn", "2i", 0.2762, 0.9082, 0.5885], ["Zn", "2i", 0.2792, 0.3876, 0.6719], ["V", "2i", 0.2284, 0.8052, 0.1148], ["O", "2i", 0.009, 0.3131, 0.8941], ["O", "2i", 0.135, 0.6605, 0.6209], ["O", "2i", 0.1393, 0.9848, 0.279], ["O", "2i", 0.3373, 0.9058, 0.8823], ["O", "2i", 0.3581, 0.1904, 0.494], ["O", "2i", 0.4448, 0.6222, 0.1944]], "relaxed_in": "r²SCAN", "starting_structure": "a calculated one from the Materials Project"}, "ground_state": {"method": "r²SCAN", "program": "our DFT code", "energy_above_hull_meV_per_atom": 3, "magnetic_order": "none"}, "notes_on_the_results": {"notes": ["Charges from +4 to −2 were calculated, in a supercell of 80 atoms whose images lie 10.5 Å apart. There, at one mean-value k-point, away from Γ, VASP relaxed 40 defect structures with PBEsol, and then, with r²SCAN, the best at each charge that the defect held. A relaxation stops, often at its first step in the second functional, once it is predicted to gain under 4 meV more in the first or 8 meV in the second, and that gain is counted. One that runs out of steps may have up to 50 meV left. The size correction (after Kumagai and Oba) uses a static permittivity of 12.7 to 18.4 by axis. Of two sites it is on the one that is lowest at a charge of +4, by 0.75 eV in PBEsol. Its other charges were started only there, and on another site its levels may differ.", "VASP then ran HSE06 on six of the defect's structures and on the perfect cell, with the atoms held. Those are the states that were stable in r²SCAN or might become so, with any other spin that lay lowest in PBEsol but that neither of the two could hold, and the hybrid hasn't tested any other charge. The valence-band top is the perfect cell's highest level, moved by r²SCAN's step from its k-point to the true top, and the gap of 4.0 eV is HSE06's by our DFT code. These values leave out spin–orbit coupling, which narrows the ground state's gap by 0.03 eV.", "As the Fermi level rises through the gap, the defect's charge goes from +3 to +2, then +1, then 0, then −1. (+3/+2) lies 0.71 eV above the valence-band top and 3.34 eV below the conduction-band bottom. (+2/+1) lies 1.94 eV above the valence-band top and 2.11 eV below the conduction-band bottom. (+1/0) lies 2.93 eV above the valence-band top and 1.12 eV below the conduction-band bottom. (0/−1) lies 3.24 eV above the valence-band top and 0.81 eV below the conduction-band bottom.", "Counting from the valence-band top, the study from r²SCAN's energies, in the same gap, has (+4/+3) at 0.37 eV; (+3/+2) at 0.99 eV; (+2/+1) at 2.12 eV; (+1/0) at 2.74 eV; (0/−1) at 3.39 eV.", "At a charge of +3, with one unpaired electron and 84% of the atoms' spin on one Cr, it has 4 O at 1.65 to 1.77 Å, where Zn had 4 O at 1.92 to 2.03 Å. At a charge of +2, with two unpaired electrons and 95% of the atoms' spin on one Cr, it has 4 O at 1.74 to 1.82 Å, where Zn had 4 O at 1.92 to 2.03 Å. At a charge of +1, with three unpaired electrons and 91% of the atoms' spin on one Cr, it has 4 O at 1.80 to 1.92 Å, where Zn had 4 O at 1.92 to 2.03 Å. At a charge of 0, with four unpaired electrons and 83% of the atoms' spin on one Cr, it has 4 O at 1.90 to 1.97 Å, where Zn had 4 O at 1.92 to 2.03 Å. At a charge of −1, with five unpaired electrons and 60% of the atoms' spin on one Cr, it has 4 O at 1.93 to 1.97 Å, where Zn had 4 O at 1.92 to 2.03 Å.", "At a charge of −1, HSE06 leaves a force of 1.8 eV/Å, net of any in the perfect cell, on an atom, so that state might gain up to some tenths of an eV by relaxing.", "In the study in r²SCAN, the last electron at a charge of −1 is bound hardly more deeply, if at all, than one that traps itself in the perfect crystal, which gains 0.60 eV with its self-interaction avoided. So it may belong or pass to the host, and that charge may not be stable. In such a compound of Bi and V, HSE06's gap may be too wide as well as too narrow, and the levels' depths err with it.", "The remaining notes are on the crystal's structure and ground state.", "Without spin–orbit coupling, a wide gap in r²SCAN of an oxide of Bi is typically within about 10% of the measured edge of absorption."]}, "run_times": {"this_property": ["Our DFT code, r²SCAN single point (20 atoms, 36 k-points): 10 s on 4 vCPUs (Intel Xeon Platinum 8488C).", "Our DFT code, HSE06 single point with band energies (20 atoms, 30 k-points, bands at 5 k-points): 3.4 min on 16 vCPUs (Intel Xeon).", "Our DFT code, r²SCAN single point with band energies (20 atoms, 80 k-points, bands at 4 k-points): 7 s on 16 vCPUs (Intel Xeon).", "Our DFT code, r²SCAN DFPT Γ-point phonons, permittivity and Born charges with their ground state (20 atoms, 36 k-points, further k-points of its own for the field's response): 37 s on 16 vCPUs (AMD EPYC).", "pydefect, finite-size charge corrections, 43 runs: 2 to 4 s each on 4 vCPUs, summing to 1.8 min.", "Its runs, timed or not, include those on the perfect crystal, and the semilocal search for the defect's structures."]}}